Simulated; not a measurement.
{"formula": "Nb12WAl3", "space_group": "Pmmm", "property": "optical response and colour of a metal", "method": {"name": "r²SCAN", "program": "dft", "known_error": "In our tests on 21 metals, its reflectance near 633 nm missed the measured one by 4 percentage points in the median, but by 19 to 28 in copper, TiN and AuAl₂, and in an earlier test by 38 in VN."}, "notes": ["The spectrum is that of independent particles, without local fields or spin–orbit coupling. The free electrons' damping isn't calculated, but taken as 0.1 eV. The transitions between bands are smeared by 0.1 eV, and their lifetimes, which would smooth peaks and dips, are left out.", "A reflectance is a flat surface's at normal incidence, and the colour is that of its mirror reflection in daylight. They and ε are means over polarisations. The film is free-standing and has that mean ε, and the sunlight is AM1.5G. The sphere is far smaller than the wavelength, and a value for a range is a mean over photon energy.", "The lowest plasmon is taken as the first energy at which ε₁ rises through zero with an ε₂ under 2, or under 5 if that zero is sharp. The strongest peak of energy loss can lie far higher. Over 8 eV ε₁ often grazes zero, so the plasmon can be many eV wide, and another zero could have counted. Its energy hasn't been tested against measurement."], "structure": {"cell": {"a": 5.182, "b": 5.228, "c": 10.324}, "sites": [["Nb", "2i", 0.2547, 0, 0], ["Nb", "2j", 0.2575, 0, 0.5], ["Nb", "2r", 0, 0.5, 0.123], ["Nb", "2r", 0, 0.5, 0.3745], ["Nb", "4v", 0.5, 0.2547, 0.2492], ["W", "1f", 0.5, 0.5, 0], ["Al", "1h", 0.5, 0.5, 0.5], ["Al", "2q", 0, 0, 0.251]], "relaxed_in": "r²SCAN", "starting_structure": "a calculated one from the Alexandria database"}, "values": {"unscreened_plasma_energy_of_free_electrons_eV": 2.98, "least_unscreened_plasma_energy_over_polarisations_eV": 2.78, "polarisation_of_plasmon_and_onset": "along a", "lowest_plasmon_eV": 20.3, "interband_onset_eV": null, "reflectance_percent": {"450 nm": 58, "550 nm": 62, "633 nm": 63, "650 nm": 64}, "permittivity_at_633_nm": {"ε1": -6.5, "ε2": 28}, "interband_ε2": {"0.5 eV": 134, "0.75 eV": 78, "1 eV": 60, "1.25 eV": 48, "1.5 eV": 38, "2 eV": 28, "3 eV": 17, "5 eV": 12}, "plasmonic_quality_−ε1/ε2_at_633_nm": 0.23, "colour_CIELAB": {"L*": 83, "a*": 0, "b*": 3, "C*": 3}, "sunlight_absorbed_by_an_opaque_piece_percent": 34, "daylight_through_a_10_nm_film_percent": 16, "width_of_hyperbolic_range_eV": 0.0, "absorption_of_a_small_sphere_in_water_um2_per_um3": {"400 to 700 nm": 12, "700 to 1350 nm": 3.4}, "mean_interband_ε2_from_800_to_2500_nm": 66}, "ground_state": {"method": "r²SCAN", "program": "dft", "energy_above_hull_meV_per_atom": 12, "magnetic_order": "none"}, "notes_on_the_results": {"notes": ["The free electrons' plasma energy is 2.98 eV (3.1 along a, 2.8 along b and 3.0 along c). The plasmon is given for light polarised along a, where the crystal conducts best. With the transitions between bands, the lowest plasmon lies at 20.30 eV, where that polarisation's ε₁ rises through zero and ε₂, with the free electrons' part, is 0.41.", "For light polarised along a, the ε₂ of the transitions between bands is already over 1 at 0.3 eV, the lowest energy that is looked at, so no onset is given. A clear window, in which it stays under 1 just above the plasmon, is looked for only where the plasmon lies under 5 eV.", "The absorption of a small sphere of it in water has no strong, clear peak between 0.5 and 5 eV, but rises to 46 μm² per μm³ by 5 eV. The sphere's plasmon needs ε₁ near −3.5 and a small ε₂."]}, "run_times": {"this_property": ["r²SCAN single point with independent-particle optics (16 atoms, 216 k-points, 239 bands, k·p interpolation between the k-points): 3.9 min on 4 vCPUs (AMD EPYC)."]}}